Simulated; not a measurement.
{"formula": "CdBeTe2", "space_group": "P-4m2", "property": "refractive index and optical absorption", "method": {"name": "r²SCAN+rVV10 by independent particles, moved to HSE06's gap, without excitons, local fields, phonons or spin–orbit coupling", "program": "dft", "known_error": "In our tests on 54 crystals with direct gaps over 1.2 eV, it missed the refractive index measured below the gap by 3% on average, while Abbe numbers were about a quarter too high, and absorption near the edge was often only half the measured."}, "notes": ["If p, d or f levels of Te form a band edge, spin–orbit coupling mixes them, which can shrink the spread between polarisations.", "The onsets share the error of HSE06's gap. In our tests on 150 semiconductors to which it gave 1 to 4 eV, HSE06 missed the measured gap by 0.3 eV on average, and was up to about 1 eV too narrow in ionic ones.", "The remaining notes are on the crystal's structure and ground state.", "The gap in r²SCAN+rVV10 is typically 20 to 30% too narrow, by our tests.", "With spin–orbit coupling a gap in r²SCAN+rVV10 is usually too narrow, so it needn't be nearer the real one than the gap without."], "caution": "Some of these results are doubtful; see the notes after them.", "values": {"refractive_index_at_long_wavelengths": 2.67, "electronic_permittivity": 7.15, "refractive_index_at_589_nm": 2.91, "refractive_index_at_589_nm_by_polarisation": {"across c": 2.89, "along c": 2.96}, "birefringence_at_long_wavelengths": 0.07, "birefringence_at_589_nm": 0.063, "abbe_number": null, "onset_of_direct_absorption_at_1_per_μm_eV": 2.55, "onset_above_band_gap_eV": 0.2, "onset_of_direct_absorption_at_10_per_μm_eV": 3.29, "direct_absorption_at_589_nm_per_μm": 0, "efficiency_of_an_ideal_solar_cell_0.5_μm_thick_by_direct_absorption_percent": 10.1}, "structure": {"cell": {"a": 4.233, "c": 6.265}, "sites": [["Cd", "1a", 0, 0, 0], ["Be", "1c", 0.5, 0.5, 0.5], ["Te", "2g", 0, 0.5, 0.2901]], "relaxed_in": "r²SCAN+rVV10", "starting_structure": "a calculated one from the Open Quantum Materials Database"}, "ground_state": {"method": "r²SCAN+rVV10", "program": "dft", "energy_above_hull_meV_per_atom": 57, "magnetic_order": "none"}, "notes_on_the_results": {"notes": ["Every transition is moved up by 0.38 eV, which makes the least direct gap 2.50 eV, as in HSE06. The band gap in HSE06 is 2.35 eV, and without phonons nothing is absorbed between the two.", "The transition across r²SCAN+rVV10's least direct gap, at Γ, is allowed: its Kane energy 2|p|²/m is 8.51 eV, as a mean over polarisations (13 across c and 0.00 along c). That is summed over the 2 transitions within about 0.03 eV of the lowest.", "Some polarisation reaches 1 per μm at 2.53 eV, and at 3.05 eV all of them do, a spread of 0.52 eV. By axis, it is first reached at 2.53 eV across c and 3.05 eV along c.", "Up to 9 eV, the mean ε₂, smoothed by 0.1 eV, has a peak of 17 at 5.2 eV.", "The mean index rises by 0.2648 from 656 to 486 nm, for an Abbe number of 7.2, which doesn't count, since the crystal absorbs at or near those wavelengths.", "Sunlight (AM1.5G) offers 8.2 mA/cm² above the band gap of 2.35 eV, of which a film 500 nm thick on a mirror, with no reflection at its front, absorbs 5.4 by direct transitions. With only the radiative loss of a perfect absorber with that gap, a film's efficiency would be 10.1%.", "Spin–orbit coupling, which is left out, narrows the least direct gap by 0.30 eV, and may move the onsets by as much. A solar cell's efficiency could be far from this one.", "The remaining notes are on the crystal's structure and ground state.", "Another structure of this formula, one built by analogy in space group I-42d, lies 39 meV per atom below the crystal."]}, "run_times": {"this_property": ["HSE06 single point with band energies (4 atoms, 108 k-points, bands at 3 k-points): 12 s on 16 vCPUs (AMD EPYC).", "r²SCAN+rVV10 single point with independent-particle optics (4 atoms, 150 k-points, 75-point k-mesh for the optics, 48 bands, k·p interpolation between the k-points): 24 s on 4 vCPUs (AMD EPYC).", "r²SCAN+rVV10 single point with independent-particle optics (4 atoms, 150 k-points, 1 k-point for the optics, 9 empty bands): 10 s on 4 vCPUs (AMD EPYC).", "Together these used 5.5 vCPU-minutes."]}}